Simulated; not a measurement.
{"formula": "Na2InTiS4", "space_group": "P2/m", "property": "orbital make-up of the electronic states", "method": {"name": "r²SCAN, with Löwdin's projections of the states", "program": "our DFT code", "known_error": "In our tests on 61 crystals, our DFT code and VASP agreed within 0.05 eV on a centre and 1 point on a share nine times in ten, but another choice of orbitals often changes a share by 10 to 60% of itself, and typically moves a centre by 0.1 eV, or by 0.3 for an early metal's d and 0.7 for a metal's p."}, "notes": ["Our DFT code projects the states on free atoms' orbitals, made orthogonal by Löwdin's method, and our own script averages over energy, so counts and shares are approximate.", "A shell's centre is the mean energy of the middle 80% of its filled states, over all its element's atoms, and its marks are the means around their 10% and 90% points. Its count includes its share of the bonds, so a formally empty shell has one too.", "Energies are from the valence-band top, and states are counted down to −17 eV. A shell may have gaps between its marks, so its centre is a mean and needn't be a level. Weight in a distant band can pull a mark far out, and the centre too.", "The shares of the highest filled and the lowest empty state are means over any states that are degenerate with them. Those within 0.3 eV can differ, since a flatter band nearby can outweigh that state.", "The rest of the states lies in shells that aren't named, such as most elements' outer s, or in no orbital, as between the atoms. Most metals' empty p shells aren't projected on, so their neighbours' counts and shares take in part of that weight.", "These states are calculated without spin–orbit coupling, which would split In 5p.", "The remaining notes are on the crystal's structure and ground state.", "r²SCAN can choose the wrong magnetic order, or give one to a crystal that really has none."], "caution": "The crystal's structure or ground state is in some doubt; see the notes after the results.", "values": {"filled_shells": {"In 5s": {"electrons_per_atom": 0.9, "centre_eV": -7.12, "lower_mark_eV": -13.9, "upper_mark_eV": -3.5}, "In 5p": {"electrons_per_atom": 1.6, "centre_eV": null, "lower_mark_eV": null, "upper_mark_eV": -3.1}, "Ti 3d": {"electrons_per_atom": 2.5, "centre_eV": -2.6, "lower_mark_eV": null, "upper_mark_eV": -0.1}, "S 3p": {"electrons_per_atom": 4.9, "centre_eV": -3.36, "lower_mark_eV": -5.3, "upper_mark_eV": -1.9}}, "shares_within_0.3_eV_of_the_valence_band_top_percent": {"Ti 3d": 80, "S 3p": 13, "In 5s": 4, "In 5p": 1, "the rest": 2}, "shares_within_0.3_eV_of_the_conduction_band_bottom_percent": {"Ti 3d": 85, "S 3p": 9, "In 5s": 1, "the rest": 6}, "shares_of_the_highest_filled_state_percent": {"Ti 3d": 84, "S 3p": 13, "In 5p": 2, "the rest": 1}, "shares_of_the_lowest_empty_state_percent": {"Ti 3d": 87, "S 3p": 4, "In 5s": 1, "the rest": 8}}, "structure": {"cell": {"a": 6.578, "b": 3.714, "c": 6.901, "beta": 108.36}, "sites": [["Na", "1a", 0, 0, 0], ["Na", "1e", 0.5, 0.5, 0], ["In", "1f", 0, 0.5, 0.5], ["Ti", "1g", 0.5, 0, 0.5], ["S", "2m", 0.2493, 0, 0.7156], ["S", "2n", 0.274, 0.5, 0.2862]], "relaxed_in": "r²SCAN", "starting_structure": "a calculated one from the Alexandria database"}, "ground_state": {"method": "r²SCAN", "program": "our DFT code", "energy_above_hull_meV_per_atom": 31, "magnetic_order": "antiferromagnetic"}, "notes_on_the_results": {"notes": ["Part of In 5p lies far down, among the s bands, which pull its lower mark down to −13.6 eV, and can pull its centre too, which comes out at −7.53 eV, so neither is given as a value.", "Part of Ti 3d lies far down, among the s bands, which pull its lower mark down to −7.0 eV, so that isn't given as a value.", "The remaining notes are on the crystal's structure and ground state.", "Calculated moments can open a gap as narrow as this crystal's in one that is really a metal, as r²SCAN's do in TaSe₂, though a real gap may also be wider."]}, "run_times": {"this_property": ["Our DFT code, r²SCAN single point with density of states (32 atoms, 45 k-points, 324-point k-mesh for the density of states, spin-polarised): 4.7 min on 16 vCPUs (Intel Xeon)."]}}